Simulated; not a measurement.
{"formula": "La3Rh2Ir", "space_group": "C2/m", "property": "optical response and colour of a metal", "method": {"name": "r²SCAN", "program": "dft", "known_error": "In our tests on 21 metals, its reflectance near 633 nm missed the measured one by 4 percentage points in the median, but by 19 to 28 in copper, TiN and AuAl₂, and in an earlier test by 38 in VN."}, "notes": ["The spectrum is that of independent particles, without local fields or spin–orbit coupling. The free electrons' damping isn't calculated, but taken as 0.1 eV. The transitions between bands are smeared by 0.1 eV, and their lifetimes, which would smooth peaks and dips, are left out.", "A reflectance is a flat surface's at normal incidence, and the colour is that of its mirror reflection in daylight. They and ε are means over polarisations. The film is free-standing and has that mean ε, and the sunlight is AM1.5G. The sphere is far smaller than the wavelength, and a value for a range is a mean over photon energy. The dip is the lowest clear local minimum from 390 to 750 nm, and its place is only rough.", "r²SCAN misplaces the f levels of La, so the transitions from or to them are unreliable.", "The lowest plasmon is taken as the first energy at which ε₁ rises through zero with an ε₂ under 2, or under 5 if that zero is sharp. The strongest peak of energy loss can lie far higher. Over 8 eV ε₁ often grazes zero, so the plasmon can be many eV wide, and another zero could have counted. Its energy hasn't been tested against measurement."], "values": {"unscreened_plasma_energy_of_free_electrons_eV": 3.05, "least_unscreened_plasma_energy_over_polarisations_eV": 2.98, "polarisation_of_plasmon_and_onset": "none, as they are those of the mean ε", "lowest_plasmon_eV": 10.5, "interband_onset_eV": null, "reflectance_percent": {"450 nm": 49, "550 nm": 47, "633 nm": 43, "650 nm": 44}, "permittivity_at_633_nm": {"ε1": 8.8, "ε2": 14}, "dip_in_reflectance": {"wavelength_nm": 620, "reflectance_percent": 43}, "interband_ε2": {"0.5 eV": 38, "0.75 eV": 28, "1 eV": 19, "1.25 eV": 19, "1.5 eV": 19, "2 eV": 14, "3 eV": 18, "5 eV": 9.5}, "colour_CIELAB": {"L*": 74, "a*": -2, "b*": -3, "C*": 4}, "sunlight_absorbed_by_an_opaque_piece_percent": 51, "daylight_through_a_10_nm_film_percent": 25, "width_of_hyperbolic_range_eV": 0.0, "absorption_of_a_small_sphere_in_water_um2_per_um3": {"400 to 700 nm": 11, "700 to 1350 nm": 5.6}, "mean_interband_ε2_from_800_to_2500_nm": 23}, "structure": {"cell": {"a": 14.005, "b": 4.425, "c": 9.656, "beta": 94.22}, "sites": [["La", "4i", 0.0273, 0, 0.3064], ["La", "4i", 0.3058, 0, 0.361], ["La", "4i", 0.362, 0, 0.9715], ["Rh", "4i", 0.1672, 0, 0.8333], ["Rh", "4i", 0.3324, 0, 0.6656], ["Ir", "2a", 0, 0, 0], ["Ir", "2d", 0, 0.5, 0.5]], "relaxed_in": "r²SCAN", "starting_structure": "a guess, made by putting other elements into another crystal's structure, and relaxing or resizing it with learned potentials"}, "ground_state": {"method": "r²SCAN", "program": "dft", "energy_above_hull_meV_per_atom": 0, "magnetic_order": "none"}, "notes_on_the_results": {"notes": ["The free electrons' plasma energy is 3.05 eV (3.1 along b, 3.1 nearly perpendicular to the bc plane and 3.0 at 3° from c). The mean ε₁ first rises through zero at 0.87 eV, but with an ε₂ of 24 that is too damped to count as a plasmon. The lowest zero that is sharp, or has little loss, is the plasmon at 10.50 eV.", "Up to 8 eV, the mean ε₂ of the transitions between bands has local peaks of 20 at 2.8 eV and 5.6 at 7.0 eV. It is already over 1 at 0.3 eV, the lowest energy that is looked at, so no onset is given. A clear window, in which it stays under 1 just above the plasmon, is looked for only where the plasmon lies under 5 eV.", "At 633 nm, depending on the polarisation, the reflectance runs from 43 to 45%, a contrast of 2 points.", "Between 0.5 and 5 eV, a small sphere of it in water absorbs with its most prominent peak at 1.03 eV, where its cross-section for each volume is 5.5 μm² per μm³ and ε is 2.1 + 14i for the polarisation that absorbs most. By 5 eV that cross-section has risen further, to 56. The sphere's plasmon needs ε₁ near −3.5 and a small ε₂.", "From 3.02 eV to 3.70 eV, ε₁ is negative for one polarisation and positive for another, and that is the widest of several such stretches. But to count as hyperbolic it has to be larger in size than ε₂ in both, and no such range is 0.05 eV wide. Within that stretch it comes nearest at 3.40 eV, where ε is −1.9 + 16i at 33° from a and 2.2 + 19i at 37° from c."]}, "run_times": {"this_property": ["r²SCAN single point with independent-particle optics (12 atoms, 240 k-points, 271 bands, k·p interpolation between the k-points): 1.9 min on 16 vCPUs (AMD EPYC)."]}}